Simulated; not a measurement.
{"formula": "CoNi2", "space_group": "Cmcm", "property": "plasma frequency and Fermi velocity", "method": {"name": "r²SCAN", "program": "The DFT code and BoltzTraP2 26.3.1", "known_error": "In our tests on 28 metals, its plasma frequencies missed the measured ones by 13% in the median and were mostly too high, most of all in the magnets Fe and FeSn, at 1.7 and 2.6 times the measured."}, "notes": ["BoltzTraP2 interpolated the bands from 516 irreducible k-points. The sums over the Fermi surface are at 300 K, without spin–orbit coupling. The plasma frequency is Drude's, unscreened. All electrons are taken to have one mean free path λ, which isn't calculated. Correlations that make electrons heavier are left out.", "These are the figures of the magnetic order that is given, and can change much with that order.", "The remaining notes are on the crystal's structure and ground state.", "r²SCAN puts the magnetic metals Cr, Fe and Co too low in energy beside many of their compounds, so one that has been made can seem unstable, most of all where that element is among its competing phases.", "r²SCAN can give a metal moments that are too large, or that the real one lacks, and can choose the wrong order."], "values": {"plasma_frequency_eV": 6.77, "rms_fermi_velocity_1e5_m_per_s": 4.63, "resistivity_times_mean_free_path_1e-16_ohm_m2": 6.9, "lowest_plasma_frequency_eV": 6.65, "highest_plasma_frequency_eV": 6.83, "resistivity_times_mean_free_path_along_best_axis_1e-16_ohm_m2": 6.45, "resistivity_times_mean_free_path_along_worst_axis_1e-16_ohm_m2": 7.16, "spin_polarisation_of_current_percent": 59}, "structure": {"cell": {"a": 3.552, "b": 10.348, "c": 3.459}, "sites": [["Co", "4c", 0, 0.0818, 0.25], ["Ni", "4c", 0, 0.4181, 0.25], ["Ni", "4c", 0, 0.7492, 0.25]], "relaxed_in": "r²SCAN", "starting_structure": "a calculated one from the Alexandria database"}, "ground_state": {"method": "r²SCAN", "program": "dft", "energy_above_hull_meV_per_atom": 14, "magnetic_order": "ferromagnetic"}, "notes_on_the_results": {"notes": ["The plasma frequency is 6.83 eV along b, 6.82 along c and 6.65 along a, with a root mean square of 6.77.", "The resistivity times λ is 6.45 × 10⁻¹⁶ Ω m² along c, 7.15 along b and 7.16 along a, with a harmonic mean of 6.90.", "The mean plasma frequency is 6.03 eV for the majority spin and 3.06 eV for the minority spin, which add in squares. In these sums the two spins have 0.13 and 0.74 states per eV and atom, with root-mean-square velocities of 10.8 and 2.27 × 10⁵ m/s. With one relaxation time, the current's spin polarisation is 59%, in favour of the majority spin.", "The remaining notes are on the crystal's structure and ground state.", "Another structure of this formula, one from Alexandria in space group Immm, lies 9 meV per atom below the crystal."]}, "run_times": {"this_property": ["r²SCAN single point with band energies, 3 runs (6 atoms, 1,350 k-points, spin-polarised): from 15 s (bands at 320 k-points) to 18 s (bands at 516 k-points) on 16 vCPUs (AMD EPYC), summing to 50 s.", "BoltzTraP2, band interpolation and Boltzmann transport, 2 runs (6 atoms, 16 bands): 41 s (216 irreducible k-points) and 47 s (516 irreducible k-points) on 4 vCPUs (AMD EPYC).", "Together these used 19 vCPU-minutes."]}}